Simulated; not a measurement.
{"formula": "Zn4SeS3", "space_group": "R3m", "property": "orbital make-up of the electronic states", "method": {"name": "r²SCAN, with Löwdin's projections of the states", "program": "our DFT code", "known_error": "In our tests on 61 crystals, our DFT code and VASP agreed within 0.05 eV on a centre and 1 point on a share nine times in ten, but another choice of orbitals often changes a share by 10 to 60% of itself, and typically moves a centre by 0.1 eV, or by 0.3 for an early metal's d and 0.7 for a metal's p."}, "notes": ["Our DFT code projects the states on free atoms' orbitals, made orthogonal by Löwdin's method, and our own script averages over energy, so counts and shares are approximate.", "A shell's centre is the mean energy of the middle 80% of its filled states, over all its element's atoms, and its marks are the means around their 10% and 90% points. Its count includes its share of the bonds, so a formally empty shell has one too.", "In our tests against measurement (in arXiv:1505.05245 and arXiv:2007.11150), r²SCAN put the d states of Zn and Cd 1.6 to 3.2 eV too high.", "Energies are from the valence-band top, and states are counted down to −17 eV. A shell may have gaps between its marks, so its centre is a mean and needn't be a level. Weight in a distant band can pull a mark far out, and the centre too.", "The shares of the highest filled and the lowest empty state are means over any states that are degenerate with them. Those within 0.3 eV can differ, since a flatter band nearby can outweigh that state.", "These states are calculated without spin–orbit coupling, which would split Se 4p.", "The remaining notes are on the crystal's structure and ground state.", "The gap in r²SCAN is typically 20 to 30% too narrow, by our tests."], "caution": "Some of these results are doubtful; see the notes after them.", "structure": {"cell": {"a": 3.859, "c": 37.837}, "sites": [["Zn", "3a", 0, 0, 0], ["Zn", "3a", 0, 0, 0.2445], ["Zn", "3a", 0, 0, 0.4963], ["Zn", "3a", 0, 0, 0.748], ["Se", "3a", 0, 0, 0.3092], ["S", "3a", 0, 0, 0.0615], ["S", "3a", 0, 0, 0.558], ["S", "3a", 0, 0, 0.8097]], "relaxed_in": "r²SCAN", "starting_structure": "a calculated one from the Alexandria database"}, "values": {"filled_shells": {"Zn 3d": {"electrons_per_atom": 10.0, "centre_eV": -6.5, "lower_mark_eV": -6.8, "upper_mark_eV": -5.7}, "Se 4p": {"electrons_per_atom": 5.2, "centre_eV": -2.48, "lower_mark_eV": -5.7, "upper_mark_eV": -0.7}, "S 3p": {"electrons_per_atom": 5.2, "centre_eV": -3.02, "lower_mark_eV": -6.1, "upper_mark_eV": -1.3}}, "shares_within_0.3_eV_of_the_valence_band_top_percent": {"Se 4p": 76, "S 3p": 14, "Zn 3d": 7, "the rest": 3}, "shares_within_0.3_eV_of_the_conduction_band_bottom_percent": {"S 3p": 4, "Se 4p": 1, "the rest": 94}, "shares_of_the_highest_filled_state_percent": {"Se 4p": 78, "S 3p": 12, "Zn 3d": 7, "the rest": 2}, "shares_of_the_lowest_empty_state_percent": {"the rest": 100}}, "ground_state": {"method": "r²SCAN", "program": "our DFT code", "energy_above_hull_meV_per_atom": 10, "magnetic_order": "none"}, "notes_on_the_results": {"notes": ["The rest of the states lies in shells that aren't named, such as most elements' outer s, or in no orbital, as between the atoms. At the conduction-band bottom it is so large that the named shells are a poor description. Most metals' empty p shells aren't projected on, so their neighbours' counts and shares take in part of that weight."]}, "run_times": {"this_property": ["Our DFT code, r²SCAN single point with density of states (8 atoms, 8×8×8 k-mesh, 17×17×17 k-mesh for the density of states): 31 s on 16 vCPUs (AMD EPYC)."]}}